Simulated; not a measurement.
{"formula": "Rb2Zn2TeO6", "space_group": "C2/m", "property": "spin–orbit splittings at the band edges", "method": {"name": "r²SCAN with spin–orbit coupling", "program": "dft", "known_error": "In our tests on 11 semiconductors with no atom heavier than tellurium, r²SCAN's split-off energies were typically 5% under the measured ones (in Carrier and Wei, arXiv:cond-mat/0403409), while its gaps are usually too narrow, and its spin splittings have had only one test against measurement (Sakano et al., arXiv:1205.3005)."}, "notes": ["The bands, and so the gap, were made self-consistent with spin–orbit coupling, with no atom moved.", "The crystal has an inversion, which with time reversal keeps every level twofold, so no band's spins are split.", "Coordinates of k are in the reciprocal axes of the conventional cell.", "The remaining notes are on the crystal's structure and ground state.", "The gap in r²SCAN is typically 20 to 30% too narrow, by our tests."], "structure": {"cell": {"a": 5.446, "b": 9.248, "c": 6.854, "beta": 108.75}, "sites": [["Rb", "4g", 0, 0.1726, 0], ["Zn", "4h", 0, 0.3342, 0.5], ["Te", "2c", 0, 0, 0.5], ["O", "4i", 0.2432, 0, 0.3433], ["O", "8j", 0.2118, 0.1537, 0.6656]], "relaxed_in": "r²SCAN", "starting_structure": "a calculated one from the Alexandria database"}, "values": {"r²SCAN_gap_without_the_coupling_eV": 2.76, "r²SCAN_gap_with_the_coupling_eV": 2.77, "valence_top_at": "near k = (0.23, 1, −0.22)", "conduction_bottom_at": "Γ", "valence_spin_splitting_meV": 0, "valence_spin_splitting_coefficient_α_eV_Å": 0, "conduction_spin_splitting_meV": 0, "conduction_spin_splitting_coefficient_α_eV_Å": 0}, "ground_state": {"method": "r²SCAN", "program": "dft", "energy_above_hull_meV_per_atom": 25, "magnetic_order": "none"}, "notes_on_the_results": {"notes": ["Without the coupling, neither edge is a threefold level that lies clear of the other bands, so no split-off energy is given."]}, "run_times": {"this_property": ["r²SCAN+SOC single point with band energies (11 atoms, 63 k-points, with a search for the band edges over many further k-points): 21 s on 16 vCPUs (Intel Xeon)."]}}